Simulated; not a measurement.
{"material": "amorphous Ge₅Se₉₅", "family": "selector and phase-change alloys", "design": {"base": "Se", "second": "Ge", "second_percent": 5, "third": null, "third_percent": 0, "fourth": null, "fourth_percent": 0}, "nominal_atomic_percent": {"Ge": 5.0, "Se": 95.0}, "method": "One cell of this glass, which learned potentials quenched from the melt and DFT then relaxed. One cell's values scatter about the glass's. The melts were cooled under a load, which was chosen to bring six trial glasses near their measured densities. So fast a quench leaves more disorder than a real glass has, and the composition may really crystallise or unmix. VASP then calculated the cells in r²SCAN+rVV10 at one k-point, without spin. A cell counts as relaxed if no force is over 0.15 eV/Å. A learned potential proposes how the ions follow a strain or a field, and directions in which it slides are pinned. That can leave one cell's modulus a fifth too high. The moduli are Voigt's averages, an upper bound. Neighbours are counted within 0.4 Å of the sum of their covalent radii but not across four-membered rings, and their means are over the atoms. The mean bond length averages each kind of bond's median. The formation energy is from the elements' crystals and molecules, whose runs had their own cutoff and k-meshes, with no correction. The electrons' responses are plain r²SCAN's. The spectrum is of independent electrons on a finer mesh, with the empty bands raised by HSE06's shift. Tauc's line is fitted where α is 100,000 to 400,000 per cm. The index is at 1550 nm, from that spectrum alone. The index leaves out the defects' absorption, below the Tauc gap or under 0.25 eV in r²SCAN. A nearly gapless cell's index can be a fifth from the others'.", "check_against_measurements": {"summary": "Against measurements on chalcogenide films and glasses, this method's mean error, and its root-mean-square error in a change, were: density 3% low and 4% (32 cases, and 1 with no value); Young's modulus 14% low and 20% (32 cases); index 7% high and 11% (18 cases); dielectric constant κ 4% high and 24% (8 cases, and 2 with no value); Tauc gap 22% low and 29% (27 cases). Over amorphous materials of all sorts, they were 1% high and 2% for 50 bond lengths, and 1% high and 13% for 53 coordination numbers. Between like materials the Tauc gap did no better than predicting no change. There were too few cases to judge dielectric constant κ. No formation energy or thermal conductivity was compared.", "properties": {"density": {"bar": "met", "least_change_taken_as_resolved": "10%"}, "Young's modulus": {"bar": "missed, with an error in a change of 20%, against a bar of 13% and 44% for predicting no change", "least_change_taken_as_resolved": "22%"}, "refractive index": {"bar": "missed, with an error in a change of 11%, against a bar of 3.5% and 22% for predicting no change", "least_change_taken_as_resolved": "13%"}, "mean bond length": {"bar": "missed, with an error in a change of 2.7% among films, against a bar of 2% and 22% for predicting no change", "least_change_taken_as_resolved": "4%"}, "mean coordination number": {"bar": "missed, with an error in a change of 13% (15% among films), against a bar of 10% and 69% for predicting no change", "least_change_taken_as_resolved": "17%"}}, "failed": {"Tauc gap, between like materials": "an error in a change of 29%, against a bar of 9% and 24% for predicting no change"}}, "atoms_in_the_cell": {"Ge": 5, "Se": 95}, "density_g_per_cm3": 4.167, "youngs_modulus_gpa": 10.161, "mean_coordination": 2.1, "mean_bond_length_angstrom": 2.36, "formation_energy_ev_per_atom": 0.059, "static_dielectric_constant": 7.719, "refractive_index": 2.582, "tauc_gap_ev": 1.5, "bulk_modulus_gpa": 9.192, "shear_modulus_gpa": 3.861, "electronic_dielectric_constant": 6.564, "hse06_gap_between_levels_at_gamma_ev": 1.807, "failures": [], "structure_from_the_learned_potential": {"cubic_cell_side_angstrom": 14.603, "positions_angstrom": {"Ge": [[6.138, 2.427, 13.994], [3.187, 1.734, 14.035], [9.424, 3.426, 6.438], [8.619, 10.928, 10.685], [8.296, 14.173, 9.829]], "Se": [[12.06, 14.49, 14.057], [10.563, 2.058, 10.915], [12.632, 10.125, 9.951], [12.26, 6.461, 2.201], [10.371, 13.486, 8.773], [9.298, 13.493, 4.527], [3.67, 6.647, 4.754], [4.48, 12.09, 4.468], [8.301, 1.888, 10.351], [1.513, 8.662, 8.112], [13.724, 6.624, 11.369], [2.14, 4.561, 12.363], [12.947, 14.594, 3.797], [1.222, 1.938, 3.735], [1.962, 8.178, 10.34], [7.666, 4.235, 13.775], [4.691, 1.983, 12.166], [1.563, 5.034, 8.839], [5.332, 12.044, 9.725], [8.98, 6.534, 10.116], [6.689, 9.949, 1.562], [7.327, 0.466, 14.549], [0.68, 7.082, 1.898], [9.106, 1.092, 6.668], [6.653, 5.126, 3.176], [0.49, 13.809, 6.42], [0.737, 6.27, 13.047], [9.291, 11.26, 3.767], [11.668, 12.455, 0.505], [13.483, 11.984, 8.816], [8.887, 10.17, 0.817], [14.442, 10.207, 11.513], [3.008, 11.258, 12.073], [6.059, 2.566, 7.382], [12.558, 6.401, 4.507], [3.3, 6.249, 9.832], [2.983, 14.033, 14.582], [4.486, 2.877, 1.06], [0.199, 13.193, 2.947], [5.526, 11.879, 0.931], [3.888, 8.491, 1.959], [13.08, 13.684, 10.388], [4.41, 9.574, 6.92], [7.439, 4.512, 7.209], [13.575, 9.449, 13.556], [11.785, 4.389, 13.594], [6.985, 1.305, 5.645], [7.01, 7.385, 3.519], [1.774, 9.023, 2.797], [1.996, 5.257, 2.36], [13.729, 11.264, 0.441], [6.538, 10.003, 9.944], [12.674, 3.165, 1.871], [9.584, 6.684, 7.912], [3.938, 13.338, 12.492], [11.561, 10.828, 3.698], [1.114, 2.738, 13.585], [6.507, 13.505, 8.353], [2.818, 2.288, 7.432], [8.442, 8.563, 6.872], [11.712, 1.927, 8.842], [4.765, 4.641, 4.636], [8.466, 8.782, 13.508], [3.549, 8.221, 14.239], [10.048, 9.545, 11.966], [12.036, 9.947, 5.866], [0.491, 6.628, 7.371], [11.383, 3.971, 7.708], [6.078, 10.836, 5.799], [4.919, 7.348, 6.691], [12.75, 13.809, 5.979], [1.272, 4.165, 4.394], [10.383, 6.41, 13.898], [12.369, 4.7, 11.385], [3.39, 1.079, 4.021], [0.712, 14.08, 11.069], [13.604, 8.456, 5.052], [6.122, 5.931, 14.018], [6.847, 5.386, 10.303], [0.588, 1.847, 8.13], [9.87, 0.246, 2.67], [9.918, 6.1, 1.525], [13.483, 1.068, 0.941], [4.668, 9.779, 12.903], [9.673, 11.263, 8.553], [8.0, 1.469, 2.037], [12.05, 3.069, 4.125], [0.84, 1.735, 10.493], [3.486, 0.339, 6.287], [9.757, 3.876, 4.123], [5.804, 13.149, 2.906], [8.994, 7.846, 4.729], [5.852, 6.87, 11.734], [8.298, 12.946, 11.85], [0.776, 12.019, 4.88]]}}, "structure_relaxed_by_dft": {"cubic_cell_side_angstrom": 14.635, "positions_angstrom": {"Ge": [[6.037, 2.454, 14.24], [3.05, 1.816, 14.164], [9.611, 3.48, 6.431], [8.641, 10.998, 10.707], [8.463, 14.287, 10.043]], "Se": [[12.008, 14.53, 14.075], [11.105, 1.788, 10.592], [12.75, 10.052, 9.963], [12.259, 6.559, 2.011], [10.55, 13.524, 9.106], [9.161, 13.444, 4.583], [3.704, 6.878, 4.8], [4.655, 12.566, 4.3], [8.778, 1.963, 10.575], [1.226, 8.639, 7.731], [13.386, 6.659, 11.492], [1.971, 4.765, 12.572], [13.033, 14.458, 3.854], [1.158, 1.95, 4.068], [2.676, 8.163, 9.446], [7.592, 4.228, 13.95], [4.633, 2.0, 12.368], [1.07, 5.35, 9.292], [5.458, 12.251, 9.874], [8.385, 7.04, 10.356], [6.676, 9.833, 1.482], [7.381, 0.557, 0.074], [0.667, 6.869, 1.856], [9.226, 1.159, 6.774], [6.588, 5.079, 3.332], [0.645, 13.662, 6.436], [0.37, 6.331, 13.196], [9.234, 11.244, 3.717], [11.693, 12.462, 0.488], [13.696, 11.938, 8.971], [8.878, 9.921, 0.726], [14.473, 9.667, 11.552], [2.905, 11.42, 12.187], [6.262, 2.809, 7.482], [12.53, 6.377, 4.342], [3.299, 5.959, 8.78], [2.817, 14.157, 0.132], [4.329, 2.961, 1.191], [0.255, 13.092, 2.978], [5.581, 11.779, 0.755], [3.836, 8.427, 1.832], [13.339, 13.493, 10.727], [4.55, 9.938, 6.864], [7.709, 4.695, 7.206], [13.378, 9.395, 13.615], [11.662, 3.963, 13.403], [7.081, 1.441, 5.775], [7.219, 7.304, 3.517], [1.69, 8.896, 2.634], [1.993, 5.144, 2.646], [13.718, 11.256, 0.372], [6.545, 10.135, 9.918], [12.659, 3.154, 1.786], [9.636, 7.282, 8.433], [3.953, 13.407, 12.781], [11.518, 10.898, 3.65], [0.982, 2.838, 13.628], [6.656, 13.755, 8.545], [2.929, 2.265, 7.601], [8.47, 8.715, 6.913], [11.906, 1.823, 8.333], [4.785, 4.852, 4.913], [8.546, 8.619, 13.39], [3.437, 8.192, 14.14], [10.108, 9.577, 11.918], [12.027, 9.91, 5.766], [0.005, 6.476, 7.586], [11.67, 4.025, 7.542], [6.09, 11.361, 5.799], [5.177, 7.742, 6.512], [12.929, 13.705, 6.05], [1.199, 4.208, 4.706], [10.453, 6.069, 13.794], [12.274, 4.591, 11.236], [3.363, 1.188, 4.124], [0.891, 14.215, 11.157], [13.577, 8.399, 4.942], [6.139, 6.016, 14.09], [6.779, 5.179, 10.424], [0.632, 1.77, 8.085], [9.925, 0.17, 2.791], [9.943, 6.007, 1.382], [13.46, 1.062, 0.903], [4.496, 9.772, 12.798], [9.646, 11.436, 8.548], [8.281, 1.628, 2.065], [12.073, 3.066, 4.044], [0.728, 1.812, 10.435], [3.672, 0.431, 6.397], [9.788, 3.875, 4.082], [6.015, 13.251, 2.547], [9.103, 7.712, 4.884], [5.26, 6.178, 11.784], [8.334, 12.955, 12.01], [0.868, 11.886, 4.858]]}}, "run_times": ["melt and quench on a learned NEP in LAMMPS, and an anneal on PET-MAD-S 1.6, 6 runs (100 atoms): 659 to 1,454 s each on 4 vCPUs (AMD EPYC, Intel Xeon).", "r²SCAN+rVV10 relaxation in VASP, 6 runs (100 atoms): 532 to 2,334 s each on 16 vCPUs (AMD EPYC, Intel Xeon).", "r²SCAN response to a field in VASP, 4 runs (100 atoms): 1,470 to 2,421 s each on 16 vCPUs (AMD EPYC, Intel Xeon).", "r²SCAN+rVV10 force constants in VASP, 4 runs (100 atoms): 501 to 752 s each on 16 vCPUs (AMD EPYC).", "r²SCAN+rVV10 elastic constants in VASP, 6 runs (100 atoms): 792 to 1,431 s each on 16 vCPUs (AMD EPYC, Intel Xeon).", "HSE06 levels in VASP, 4 runs (100 atoms): 128 to 249 s each on 16 vCPUs (AMD EPYC).", "r²SCAN optical spectrum in VASP, 4 runs (100 atoms): 661 to 989 s each on 16 vCPUs (AMD EPYC)."]}